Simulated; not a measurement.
{"formula": "La4Al6O15", "space_group": "C2/c", "property": "refractive index and optical absorption", "method": {"name": "r²SCAN by independent particles, moved to HSE06's gap, without excitons, local fields, phonons or spin–orbit coupling", "program": "dft", "known_error": "In our tests on 54 crystals with direct gaps over 1.2 eV, it missed the refractive index measured below the gap by 3% on average, while Abbe numbers were about a quarter too high, and absorption near the edge was often only half the measured."}, "notes": ["r²SCAN misplaces the f levels of La, so the transitions from or to them are unreliable.", "The onsets share the error of HSE06's gap. In our tests on 19 crystals other than halides to which it gave over 6 eV, HSE06 missed the measured gap, mostly an edge of absorption, by 0.65 eV on average, and was usually too narrow.", "The remaining notes are on the crystal's structure and ground state.", "The gap in r²SCAN is typically 20 to 30% too narrow, by our tests."], "values": {"refractive_index_at_long_wavelengths": 1.8, "electronic_permittivity": 3.22, "refractive_index_at_589_nm": 1.82, "refractive_index_at_589_nm_by_polarisation": {"along b": 1.81, "at 28° from a": 1.82, "at 31° from c": 1.83}, "birefringence_at_long_wavelengths": 0.016, "birefringence_at_589_nm": 0.016, "abbe_number": 49, "onset_of_direct_absorption_at_1_per_μm_eV": 6.37, "onset_above_band_gap_eV": 0.23, "onset_of_direct_absorption_at_10_per_μm_eV": 6.67, "direct_absorption_at_589_nm_per_μm": 0, "efficiency_of_an_ideal_solar_cell_0.5_μm_thick_by_direct_absorption_percent": 0.0}, "structure": {"cell": {"a": 12.885, "b": 4.998, "c": 21.027, "beta": 93.51}, "sites": [["La", "8f", 0.1362, 0.2056, 0.3004], ["La", "8f", 0.1449, 0.2232, 0.1024], ["Al", "8f", 0.0789, 0.2603, 0.6948], ["Al", "8f", 0.0842, 0.2903, 0.9143], ["Al", "8f", 0.1626, 0.1845, 0.4748], ["O", "4e", 0, 0.8869, 0.25], ["O", "8f", 0.0313, 0.1568, 0.6192], ["O", "8f", 0.0726, 0.3928, 0.1977], ["O", "8f", 0.0792, 0.3591, 0.4206], ["O", "8f", 0.1182, 0.1404, 0.9879], ["O", "8f", 0.1792, 0.2029, 0.8614], ["O", "8f", 0.1989, 0.1041, 0.7071], ["O", "8f", 0.2065, 0.3128, 0.551]], "relaxed_in": "r²SCAN", "starting_structure": "a calculated one from the Materials Project"}, "ground_state": {"method": "r²SCAN", "program": "dft", "energy_above_hull_meV_per_atom": 113, "magnetic_order": "none"}, "notes_on_the_results": {"notes": ["Every transition is moved up by 1.03 eV, which makes the least direct gap 6.15 eV, as in HSE06. That is also its band gap, to within 0.02 eV.", "The transition across r²SCAN's least direct gap, at Γ, is weak: its Kane energy 2|p|²/m is 0.51 eV, as a mean over polarisations. The first transition at that point whose mean Kane energy is 1 eV or more lies 0.24 eV higher.", "Some polarisation reaches 1 per μm at 6.20 eV, and at 6.50 eV all of them do, a spread of 0.29 eV. The first polarisation lies at 7° from c and the last at 18° from a, 82° apart.", "Up to 13 eV, the mean ε₂, smoothed by 0.1 eV, has a peak of 4.2 at 9.0 eV.", "The remaining notes are on the crystal's structure and ground state.", "The crystal's relaxation began in space group C2 with 50 atoms in the primitive cell, and ended within 0.03 Å of the higher symmetry of space group C2/c."]}, "run_times": {"this_property": ["HSE06 single point with band energies (50 atoms, 12 k-points, bands at 4 k-points): 44 s on 32 vCPUs (AMD EPYC).", "r²SCAN single point with independent-particle optics (50 atoms, 36 k-points, 394 bands, k·p interpolation between the k-points): 1.8 min on 16 vCPUs (AMD EPYC).", "r²SCAN single point with independent-particle optics (50 atoms, 36 k-points, 1 k-point for the optics, 188 empty bands): 36 s on 16 vCPUs (AMD EPYC).", "Together these used 62 vCPU-minutes."]}}